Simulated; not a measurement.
{"formula": "ZrFe2", "space_group": "Fd-3m", "property": "band gap", "method": {"name": "HSE06, without phonons or spin–orbit coupling", "program": "dft", "known_error": "In our tests HSE06 closed several narrow gaps, of up to 0.3 eV, and an optical one of 0.75 eV. A zero can also be false where the real crystal has a lower symmetry."}, "notes": ["The remaining notes are on the crystal's structure and ground state.", "r²SCAN can give a metal moments that are too large, or that the real one lacks, and can choose the wrong order."], "structure": {"origin_choice": 2, "cell": {"a": 7.1}, "sites": [["Zr", "8a", 0.125, 0.125, 0.125], ["Fe", "16d", 0.5, 0.5, 0.5]], "relaxed_in": "r²SCAN", "starting_structure": "a measured one from the Crystallography Open Database"}, "values": {"band_gap_eV": 0.0}, "ground_state": {"method": "r²SCAN", "program": "dft", "energy_above_hull_meV_per_atom": 0, "band_gap_eV": 0.0, "magnetic_order": "ferrimagnetic"}, "notes_on_the_results": {"notes": ["Neither spin has a gap at the Fermi level in HSE06."]}, "run_times": {"this_property": ["HSE06 single point with band energies (6 atoms, 6×6×6 k-mesh, bands at 8 k-points, spin-polarised): 3.3 min on 16 vCPUs (Intel Xeon).", "HSE06 single point (6 atoms, 6×6×6 k-mesh, spin-polarised): 49 s on 16 vCPUs (AMD EPYC).", "Together these used 66 vCPU-minutes."]}}